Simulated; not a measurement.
{"formula": "La8Co4Au", "space_group": "C2/m", "property": "orbital make-up of the electronic states", "method": {"name": "r²SCAN, with Löwdin's projections of the states", "program": "our DFT code", "known_error": "In our tests on 61 crystals, our DFT code and VASP agreed within 0.05 eV on a centre and 1 point on a share nine times in ten, but another choice of orbitals often changes a share by 10 to 60% of itself, and typically moves a centre by 0.1 eV, or by 0.3 for an early metal's d and 0.7 for a metal's p."}, "notes": ["Our DFT code projects the states on free atoms' orbitals, made orthogonal by Löwdin's method, and our own script averages over energy, so counts and shares are approximate.", "A shell's centre is the mean energy of the middle 80% of its filled states, over all its element's atoms, and its marks are the means around their 10% and 90% points. Its count includes its share of the bonds, so a formally empty shell has one too.", "Energies are from the Fermi level, and states are counted down to −12 eV, or −17 for La 5d. A shell may have gaps between its marks, so its centre is a mean and needn't be a level. Weight in a distant band can pull a mark far out, and the centre too.", "Densities of states are of both spins, and are converged to about 5%, except beside narrow peaks and in dips. Those at the Fermi level are averaged over about 0.1 eV, so beside a steep edge they take in its tail.", "The rest of the states lies in shells that aren't named, such as most elements' outer s, or in no orbital, as between the atoms. Most metals' empty p shells aren't projected on, so their neighbours' counts and shares take in part of that weight.", "The d shell of La is wide enough to take in part of the neighbours' states, so its weight in the filled states and at the Fermi level can be too high.", "The f shell of La is empty in the free atom, so its count is mixed in from other states, and its weight in the filled states and at the Fermi level depends much on the projection.", "These states are calculated without spin–orbit coupling, which would split Au 5d.", "The remaining notes are on the crystal's structure and ground state.", "r²SCAN puts the magnetic metals Cr, Fe and Co too low in energy beside many of their compounds, so one that has been made can seem unstable, most of all where that element is among its competing phases."], "caution": "The crystal's structure or ground state is in some doubt; see the notes after the results.", "structure": {"cell": {"a": 13.302, "b": 8.258, "c": 8.787, "beta": 128}, "sites": [["La", "4i", 0.1714, 0, 0.1778], ["La", "4i", 0.2771, 0, 0.8393], ["La", "8j", 0.054, 0.2932, 0.3262], ["Co", "4g", 0, 0.3327, 0], ["Co", "4i", 0.1896, 0, 0.46], ["Au", "2c", 0, 0, 0.5]], "relaxed_in": "r²SCAN", "starting_structure": "a calculated one from the Alexandria database"}, "values": {"filled_shells": {"La 5d": {"electrons_per_atom": 2.3, "centre_eV": -1.54, "lower_mark_eV": -3.2, "upper_mark_eV": -0.3}, "La 4f": {"electrons_per_atom": 0.2, "centre_eV": -1.5, "lower_mark_eV": -2.6, "upper_mark_eV": -0.4}, "Co 3d": {"electrons_per_atom": 7.9, "centre_eV": -1.65, "lower_mark_eV": -2.3, "upper_mark_eV": -1.0}, "Au 5d": {"electrons_per_atom": 9.5, "centre_eV": -5.24, "lower_mark_eV": -5.6, "upper_mark_eV": -4.8}}, "states_at_the_fermi_level_per_eV_per_atom": 0.75, "mean_states_per_eV_per_atom_in_ranges_from_the_fermi_level": {"−1.5 to 0 eV": 1.25, "−0.3 to 0 eV": 0.74, "0 to 0.3 eV": 0.82, "0 to 1.5 eV": 1.08}, "shares_at_the_fermi_level_percent": {"La 5d": 66, "Co 3d": 12, "La 4f": 5, "Au 5d": 1, "the rest": 16}, "states_at_the_fermi_level_per_eV_per_atom_of_its_element": {"La 5d": 0.8, "La 4f": 0.057, "Co 3d": 0.3, "Au 5d": 0.067}}, "ground_state": {"method": "r²SCAN", "program": "our DFT code", "energy_above_hull_meV_per_atom": 108, "magnetic_order": "none"}, "notes_on_the_results": {"notes": ["Within 1.5 eV of the Fermi level the density of states, per eV and atom and averaged over about 0.1 eV, is highest (2.33) at −1.25 eV. It stays above half of that from −2.43 to −0.88 eV, which reaches beyond those 1.5 eV. Within 1.5 eV of the Fermi level it is lowest (0.67) at −0.50 eV.", "The remaining notes are on the crystal's structure and ground state.", "The crystal's relaxation moved far from the starting structure."]}, "run_times": {"this_property": ["Our DFT code, r²SCAN single point with density of states (13 atoms, 6×6×6 k-mesh, 11×11×11 k-mesh for the density of states): 1.8 min on 16 vCPUs (AMD EPYC)."]}}